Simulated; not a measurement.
{"formula": "Ti4ZnN2", "space_group": "Cmcm", "property": "Bader charges", "method": {"name": "r²SCAN, with Bader's analysis of the density", "program": "our DFT code", "known_error": "In our tests on over 100 crystals, our DFT code's and VASP's mean charges of an element differed by 0.01 e in the median, and by about 0.3 e at most, in perchlorates, where our DFT code's match a calculation with all the electrons."}, "notes": ["Sites are numbered by element in the order of the structure's list, and are given only where an element's atoms differ by 0.05 e or more.", "A Bader charge is not an oxidation state: in a salt it's usually smaller, and in an alloy it also counts how the atoms share the space.", "Our own script averages the atoms' charges, and gives any maximum of the density on a bond between two like atoms of a non-metal or metalloid to those atoms.", "Electrons between the atoms, as in an electride, count as an atom's unless the density has a maximum there."], "structure": {"cell": {"a": 3.081, "b": 10.35, "c": 10.769}, "sites": [["Ti", "4a", 0, 0, 0], ["Ti", "4c", 0, 0.4157, 0.25], ["Ti", "8f", 0, 0.2579, 0.6036], ["Zn", "4c", 0, 0.1111, 0.25], ["N", "8f", 0, 0.3663, 0.0603]], "relaxed_in": "r²SCAN", "starting_structure": "a calculated one from the Alexandria database"}, "values": {"mean_charges_e": {"Ti": 1.35, "Zn": -1.56, "N": -1.91}, "charges_of_unlike_sites_e": {"Ti1": 1.57, "Ti2": 1.03, "Ti3": 1.4}, "mean_basin_volumes_Å3": {"Ti": 10.3, "Zn": 20.7, "N": 11.9}}, "ground_state": {"method": "r²SCAN", "program": "our DFT code", "energy_above_hull_meV_per_atom": 16, "magnetic_order": "none"}, "run_times": {"this_property": ["Our DFT code, r²SCAN single point with Bader charges (14 atoms, 576 k-points): 17 s on 16 vCPUs (AMD EPYC)."]}}